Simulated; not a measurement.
{"formula": "Yb3Al5O12", "space_group": "Ia-3d", "property": "effective masses", "method": {"name": "r²SCAN without spin–orbit coupling or phonons, as the bare bands' conductivity masses, averaged over each edge's carriers at 300 K", "program": "The DFT code and BoltzTraP2 26.3.1"}, "notes": ["The distance to the next band is the least at one k-point, among the states within 0.1 eV of the edge.", "Spin–orbit coupling on its heavy atoms can change the masses markedly.", "The moments are held in their order, which a real crystal may have lost at 300 K. Another order, even of nearly the same energy, can halve or double a heavy mass.", "Values are capped at 50 mₑ. A heavier mass is only rough, and the interpolation's noise can make it far too light.", "The remaining notes are on the crystal's structure and ground state.", "r²SCAN binds trivalent Yb too weakly, by about 0.6 eV for each Yb atom beyond its usual error, and divalent YbCl₂ by 0.4, in our tests against measurement. It also puts Yb's filled 4f levels too high, which narrows the gap of a compound of divalent Yb or closes it.", "Beside the open 4f shell of trivalent Ce, Eu or Yb, the gap in r²SCAN usually opens at the 4f levels, and was 4 to 8 times too narrow in our tests on five oxides.", "With spin–orbit coupling a gap in r²SCAN is usually too narrow, so it needn't be nearer the real one than the gap without.", "r²SCAN can choose the wrong magnetic order, or give one to a crystal that really has none."], "caution": "Some of these results are doubtful; see the notes after them.", "structure": {"cell": {"a": 11.916}, "sites": [["Yb", "24c", 0.125, 0, 0.25], ["Al", "16a", 0, 0, 0], ["Al", "24d", 0.375, 0, 0.25], ["O", "96h", 0.0301, 0.0519, 0.6493]], "relaxed_in": "r²SCAN", "starting_structure": "a measured one from the Crystallography Open Database"}, "values": {"electron_mass_mₑ": "over 50", "electron_density_of_states_mass_mₑ": "over 50", "conduction_bottom_at": "P", "distance_to_the_next_conduction_band_of_its_spin_eV": 0.0, "hole_mass_mₑ": "over 50", "hole_density_of_states_mass_mₑ": 24, "effective_density_of_valence_states_at_300_K_per_cm3": 3e+21, "valence_top_at": "Γ", "distance_to_the_next_valence_band_of_its_spin_eV": 0.0}, "ground_state": {"method": "r²SCAN", "program": "dft", "energy_above_hull_meV_per_atom": 0, "magnetic_order": "antiferromagnetic", "kind_of_order_is_decided_in_this_method": false}, "notes_on_the_results": {"notes": ["The conduction band comes within 0.02 eV of its bottom at Γ too.", "Electrons, whose edge lies at P: 410 mₑ in all directions. Their band comes within 0.02 eV of that edge at Γ, where the gap counts as direct. Their density-of-states mass, with all bands and valleys, is 51 mₑ. Four bands of one spin meet at the edge, to within 5 meV.", "Holes, whose edge lies at Γ: 75 mₑ in all directions. Their density-of-states mass, with all bands and valleys, is 24.3 mₑ. Three bands of one spin meet at the edge, to within 5 meV.", "The gap of these bands, 1.12 eV, is well under HSE06's, 5.05, so their edges may be other states than the real ones, or have other shapes.", "The remaining notes are on the crystal's structure and ground state.", "The magnetic order is undecided, since the lowest states are too close to rank with confidence.", "The gap depends on the order: in r²SCAN and on the same k-points, another state, with a net moment of 3.0 μB per formula unit, has a gap that is 0.09 eV narrower.", "The ground state's band edges weren't searched for again with spin–orbit coupling, so its gap with that may be too wide."], "on_the_method": {"known_error": "We have no test on magnets or on bands as narrow as its electrons' and holes', whose masses depend strongly on the functional, and whose real carriers often hop as small polarons."}}, "run_times": {"this_property": ["r²SCAN single point with band energies, 9 runs (80 atoms, 4×4×4 k-mesh, spin-polarised): from 70 s (bands at 1 k-point) to 12 min (bands at 108 k-points) on 16 vCPUs, summing to 48 min.", "BoltzTraP2, band interpolation and Boltzmann transport (80 atoms, 48 bands, 19 irreducible k-points): 6 s on 4 vCPUs (AMD EPYC).", "Together these used 13 vCPU-hours."]}}